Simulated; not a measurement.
{"material": "amorphous SiO₂/largely crystalline HfO₂ with an oxide layer of 50% B and 50% Ca", "family": "dipole layers between amorphous silica and largely crystalline hafnia", "design": {"dopant": "Ca", "codopant": "B", "share": 50}, "added_cations_1e14_per_cm2": {"B": 3.63, "Ca": 3.63}, "method": "Learned potentials made this structure. NEP89 quenched the two films, and PET-MAD relaxed them, and then, with every mass set to 25 u, melted the middle of the stack at 5000 K, held it at 3200 K for 4.5 ps, cooled it to 1400 K in 9 ps and then to 100 K, and relaxed it. r²SCAN at 500 eV (PAW, Γ point, dipole correction) then relaxed it for up to 12 steps, towards 0.12 eV/Å. Atoms tagged 0 stayed where the potentials put them, and those tagged 2 moved as one body. The undoped stacks' and crystalline oxides' values were calculated beforehand in the DFT code, with the same PAW files. A threshold shift is the vacuum step of a blank, which is the same stack with a layer of HfO₂, less this stack's.", "check_against_measurements": "This method missed its check: for six elements, differences between mean shifts were 0.32 V off, where 0.25 was allowed and predicting no change gives 0.44. That supports a large change's direction, and not its size. The other quantities are unchecked. No measured shift was compared for B. No measured shift was compared for Ca.", "limits": "There is no silicon channel, gate metal or fixed charge, and the layer was put at the interface by hand. The potentials have no explicit long-range electrostatics. PET-MAD's energies favour large dipoles more than r²SCAN's do, so it probably exaggerates differences between layers. The slab's free faces can set its gap. The melt's height is fixed by an assumed volume for each oxide, which the added thickness mostly repeats.", "note": "This is one small glass. Its step scatters from glass to glass by 0.6 to 1.2 V, depending on the layer, so only the mean of many is a prediction. A state's shares are as the DFT code divides it among the atoms, and another division would give other shares.", "zero_of_the_shifts": "The blank only adds HfO₂ to HfO₂, which should shift nothing, yet its vacuum step lies 0.26 ± 0.05 V from that of the stack with no layer, for an unknown cause. So the zero of these shifts is unsure by about that much, and those from the blank were mostly more negative than the measured ones.", "threshold_shift_of_all_cells_V": {"mean": -0.657, "standard_error": 0.076, "cells": 128, "mean_from_the_stack_with_no_layer": -0.392}, "r2SCAN": {"vacuum_step_hafnia_less_silica_eV": -1.093, "slab_gap_eV": 3.961, "highest_filled_state_shares": {"O": 0.95, "Si": 0.04, "Hf": 0.0, "Ca": 0.01, "B": 0.0}, "lowest_empty_state_shares": {"O": 0.38, "Si": 0.0, "Hf": 0.61, "Ca": 0.01, "B": 0.0}, "threshold_shift_V": -0.748, "largest_force_left_eV_per_angstrom": 0.212, "dopants": {"B": {"effective_coordination_number": 2.96, "oxygen_bond_angstrom": 1.37, "share_of_its_oxygens_on_Si": 0.36, "share_of_its_oxygens_on_Hf": 0.64}, "Ca": {"effective_coordination_number": 4.61, "oxygen_bond_angstrom": 2.372, "share_of_its_oxygens_on_Si": 0.63, "share_of_its_oxygens_on_Hf": 0.63}}, "Si_O_Si_bridges": 41, "oxygens_on_one_Si": 14, "O_O_bonds": 0}, "structure_from_the_learned_potentials": {"cell_angstrom": [10.5, 10.5, 29.0], "elements": "O Si O Si O O Si Si O Si O Si O O O O Si O O O O Si Si O O O Si O O O O O Si O O O O Si O O O O Si O O Si Si Si O O O Si O O Si O O O O O O Si Si O O O O O Si Si Si Si O Hf O O Hf O O O Hf Hf O O O Hf O Hf O Hf O O Hf O O O O Hf O O O O O Hf Hf O O Hf Hf O O Hf Hf O Hf O O Hf O O O O O O O O Hf O Hf O Hf O O O O O O Hf O O O Hf Hf Hf O O Ca B O O O B O Ca O Ca O Ca B B O O", "tags": "001110000111110001010111100110010101011101101011111100110110000000000011112222222112121111212222121111112121222222222121111222211122121211112111111111111111111111", "positions_angstrom": [[10.264, 2.8, 5.628], [2.263, 7.018, 7.172], [2.29, 4.195, 12.777], [4.542, 9.91, 12.558], [3.995, 7.109, 11.204], [3.798, 2.827, 8.417], [10.419, 5.594, 7.667], [8.931, 3.667, 6.136], [3.517, 6.931, 6.169], [4.899, 7.02, 12.597], [4.298, 1.067, 10.143], [3.783, 2.61, 10.043], [7.967, 4.429, 11.878], [4.254, 10.172, 19.909], [2.628, 7.058, 8.752], [5.298, 7.05, 7.993], [6.586, 6.3, 8.585], [7.744, 0.49, 14.693], [7.691, 7.498, 8.65], [8.769, 6.678, 10.865], [1.378, 5.684, 6.989], [7.913, 2.065, 14.313], [6.057, 8.238, 17.447], [9.079, 2.583, 10.145], [0.491, 10.499, 11.386], [4.754, 1.205, 6.476], [3.985, 2.627, 6.813], [5.497, 9.65, 11.224], [8.757, 2.962, 15.342], [5.816, 10.239, 8.446], [1.142, 0.468, 6.258], [6.541, 9.719, 17.042], [9.658, 3.0, 8.698], [2.967, 10.003, 12.143], [2.437, 2.69, 6.264], [1.666, 1.683, 13.006], [10.167, 6.987, 8.444], [7.428, 5.852, 11.311], [4.606, 3.526, 11.034], [8.672, 8.234, 15.845], [7.506, 3.908, 5.35], [1.556, 8.272, 10.68], [5.703, 0.28, 9.997], [3.308, 9.922, 7.568], [7.083, 0.933, 10.386], [5.055, 7.336, 6.406], [0.621, 9.445, 10.128], [9.054, 7.507, 9.495], [6.497, 5.614, 10.023], [4.892, 0.655, 13.49], [9.525, 8.979, 10.028], [1.542, 2.957, 11.998], [1.452, 8.335, 6.664], [1.031, 9.946, 8.664], [2.578, 7.041, 10.382], [2.183, 2.609, 10.565], [5.306, 8.948, 6.182], [1.85, 5.736, 11.026], [6.498, 6.71, 12.309], [5.923, 6.235, 5.54], [10.247, 4.506, 8.85], [1.723, 9.815, 7.243], [6.281, 4.722, 6.111], [6.855, 5.044, 7.601], [4.933, 3.802, 6.183], [8.547, 2.899, 7.519], [9.44, 5.187, 6.446], [0.447, 2.175, 8.113], [0.943, 2.064, 6.543], [4.836, 10.209, 7.14], [1.577, 0.093, 12.656], [8.979, 3.187, 11.648], [7.275, 5.497, 15.659], [1.113, 9.146, 18.192], [0.632, 6.394, 23.586], [0.627, 8.835, 23.648], [9.382, 2.448, 23.225], [2.378, 6.443, 21.628], [4.128, 6.392, 23.585], [2.379, 1.195, 21.644], [2.378, 7.689, 23.217], [4.139, 3.778, 18.087], [1.028, 9.777, 13.919], [9.379, 9.168, 21.835], [4.676, 4.147, 16.02], [5.881, 2.447, 23.226], [4.201, 2.355, 19.622], [6.136, 1.513, 19.508], [7.196, 7.174, 17.96], [2.164, 6.242, 19.324], [5.876, 6.447, 21.627], [8.583, 1.336, 17.569], [0.631, 5.03, 22.11], [2.379, 3.913, 21.828], [7.63, 8.836, 23.65], [0.63, 3.592, 23.644], [7.445, 10.489, 19.973], [9.379, 7.691, 23.218], [0.754, 7.17, 18.351], [1.231, 9.023, 16.173], [8.913, 4.47, 17.596], [3.231, 5.652, 17.685], [6.064, 4.684, 18.142], [9.317, 4.032, 19.497], [4.129, 10.282, 22.126], [0.695, 10.458, 19.972], [9.382, 6.443, 21.631], [8.793, 6.396, 16.462], [7.631, 10.283, 22.128], [5.881, 3.918, 21.831], [7.631, 1.15, 23.603], [2.38, 2.445, 23.226], [0.629, 10.282, 22.126], [9.383, 3.913, 21.826], [7.633, 5.03, 22.107], [0.633, 1.148, 23.602], [4.128, 8.834, 23.646], [9.263, 0.746, 19.407], [4.131, 1.148, 23.601], [7.749, 5.283, 20.063], [4.183, 5.259, 19.932], [4.465, 5.879, 13.664], [2.301, 2.993, 17.921], [5.881, 9.172, 21.838], [7.633, 3.592, 23.641], [5.88, 1.199, 21.644], [5.879, 7.69, 23.217], [2.338, 0.274, 17.961], [8.613, 10.122, 16.424], [10.406, 0.422, 15.676], [4.129, 5.029, 22.109], [2.378, 9.168, 21.835], [2.885, 8.278, 19.247], [9.38, 1.194, 21.645], [0.062, 2.383, 19.177], [7.628, 6.395, 23.581], [6.438, 2.73, 14.619], [2.212, 1.561, 19.375], [0.634, 4.979, 19.966], [9.631, 9.602, 18.161], [4.129, 3.591, 23.642], [6.989, 3.744, 16.482], [4.0, 6.02, 15.74], [6.074, 6.136, 19.472], [0.997, 6.178, 13.207], [5.759, 2.179, 17.529], [10.496, 2.523, 16.741], [0.759, 9.905, 15.283], [8.455, 2.049, 12.732], [4.769, 8.468, 13.331], [5.225, 8.184, 18.942], [0.955, 6.075, 14.612], [7.816, 2.582, 19.753], [5.46, 0.724, 15.637], [5.03, 7.618, 16.372], [8.225, 10.363, 11.74], [2.132, 6.108, 15.259], [4.702, 3.509, 13.195], [4.084, 8.934, 19.39], [1.722, 5.426, 12.36], [10.28, 5.908, 15.256], [0.016, 3.512, 11.996]]}, "structure_after_r2SCAN": {"cell_angstrom": [10.5, 10.5, 29.0], "elements": "O Si O Si O O Si Si O Si O Si O O O O Si O O O O Si Si O O O Si O O O O O Si O O O O Si O O O O Si O O Si Si Si O O O Si O O Si O O O O O O Si Si O O O O O Si Si Si Si O Hf O O Hf O O O Hf Hf O O O Hf O Hf O Hf O O Hf O O O O Hf O O O O O Hf Hf O O Hf Hf O O Hf Hf O Hf O O Hf O O O O O O O O Hf O Hf O Hf O O O O O O Hf O O O Hf Hf Hf O O Ca B O O O B O Ca O Ca O Ca B B O O", "tags": "001110000111110001010111100110010101011101101011111100110110000000000011112222222112121111212222121111112121222222222121111222211122121211112111111111111111111111", "positions_angstrom": [[10.264, 2.8, 5.628], [2.263, 7.018, 7.172], [2.298, 4.152, 12.761], [4.595, 9.933, 12.414], [4.031, 7.184, 11.11], [3.798, 2.827, 8.417], [10.419, 5.594, 7.667], [8.931, 3.667, 6.136], [3.517, 6.931, 6.169], [4.929, 7.053, 12.491], [4.508, 1.167, 10.171], [3.85, 2.648, 10.049], [8.022, 4.452, 11.903], [4.466, 10.058, 19.565], [2.628, 7.058, 8.752], [5.298, 7.05, 7.993], [6.586, 6.3, 8.585], [7.884, 0.279, 14.339], [7.691, 7.498, 8.65], [8.807, 6.67, 10.849], [1.378, 5.684, 6.989], [8.038, 1.899, 14.14], [6.205, 8.071, 17.148], [9.049, 2.631, 10.111], [0.537, 10.483, 11.355], [4.754, 1.205, 6.476], [3.985, 2.627, 6.813], [5.667, 9.678, 11.185], [9.023, 2.759, 15.051], [5.816, 10.239, 8.446], [1.142, 0.468, 6.258], [6.701, 9.552, 16.764], [9.658, 3.0, 8.698], [3.083, 10.068, 11.82], [2.437, 2.69, 6.264], [1.739, 1.622, 12.988], [10.167, 6.987, 8.444], [7.468, 5.858, 11.306], [4.606, 3.616, 11.039], [8.714, 8.038, 15.49], [7.506, 3.908, 5.35], [1.495, 8.2, 10.678], [5.856, 0.318, 9.958], [3.308, 9.922, 7.568], [7.29, 0.849, 10.274], [5.055, 7.336, 6.406], [0.61, 9.416, 10.114], [9.058, 7.51, 9.486], [6.535, 5.6, 10.021], [4.881, 0.683, 13.359], [9.516, 8.979, 10.019], [1.588, 2.899, 11.985], [1.452, 8.335, 6.664], [1.031, 9.946, 8.664], [2.589, 7.034, 10.359], [2.252, 2.539, 10.566], [5.306, 8.948, 6.182], [1.982, 5.648, 10.939], [6.546, 6.79, 12.251], [5.923, 6.235, 5.54], [10.247, 4.506, 8.85], [1.723, 9.815, 7.243], [6.281, 4.722, 6.111], [6.855, 5.044, 7.601], [4.933, 3.802, 6.183], [8.547, 2.899, 7.519], [9.44, 5.187, 6.446], [0.447, 2.175, 8.113], [0.943, 2.064, 6.543], [4.836, 10.209, 7.14], [1.721, 0.059, 12.514], [9.0, 3.186, 11.61], [7.392, 5.073, 15.455], [1.227, 9.046, 18.0], [0.734, 6.269, 23.267], [0.729, 8.71, 23.329], [9.484, 2.322, 22.906], [2.48, 6.318, 21.308], [4.23, 6.268, 23.266], [2.481, 1.07, 21.324], [2.48, 7.564, 22.898], [4.18, 3.624, 17.678], [1.44, 9.612, 13.777], [9.481, 9.043, 21.516], [4.338, 3.962, 15.624], [5.983, 2.322, 22.906], [4.239, 2.236, 19.298], [6.148, 1.339, 19.218], [7.328, 6.979, 17.635], [2.291, 6.138, 19.082], [5.978, 6.322, 21.308], [8.576, 1.256, 17.157], [0.733, 4.905, 21.79], [2.481, 3.788, 21.509], [7.732, 8.711, 23.331], [0.732, 3.467, 23.325], [7.53, 10.359, 19.656], [9.481, 7.566, 22.899], [0.845, 7.108, 18.237], [1.339, 8.881, 16.016], [9.114, 4.322, 17.34], [3.3, 5.539, 17.44], [6.115, 4.503, 17.787], [9.465, 3.898, 19.246], [4.231, 10.157, 21.807], [0.766, 10.361, 19.674], [9.484, 6.318, 21.312], [8.796, 6.179, 16.142], [7.733, 10.158, 21.809], [5.983, 3.793, 21.511], [7.733, 1.025, 23.284], [2.482, 2.32, 22.907], [0.731, 10.157, 21.807], [9.485, 3.788, 21.507], [7.735, 4.905, 21.788], [0.735, 1.023, 23.283], [4.23, 8.709, 23.327], [9.297, 0.651, 19.049], [4.233, 1.023, 23.282], [7.834, 5.104, 19.734], [4.29, 5.144, 19.645], [4.49, 5.856, 13.478], [2.321, 2.883, 17.614], [5.983, 9.047, 21.519], [7.735, 3.467, 23.321], [5.982, 1.074, 21.324], [5.981, 7.565, 22.898], [2.448, 0.187, 17.702], [8.748, 9.92, 16.075], [10.532, 0.236, 15.335], [4.231, 4.904, 21.79], [2.48, 9.043, 21.516], [3.071, 8.173, 18.952], [9.482, 1.069, 21.326], [0.132, 2.246, 18.845], [7.73, 6.27, 23.262], [6.597, 2.497, 14.638], [2.262, 1.482, 19.091], [0.764, 4.825, 19.664], [9.73, 9.546, 17.83], [4.231, 3.466, 23.323], [7.367, 3.342, 16.479], [3.982, 5.935, 15.504], [6.158, 5.944, 19.142], [1.032, 6.164, 13.042], [5.796, 2.013, 17.252], [10.783, 2.383, 16.382], [0.959, 9.745, 15.067], [8.417, 1.987, 12.55], [4.754, 8.503, 13.225], [5.403, 8.037, 18.65], [1.008, 6.074, 14.439], [7.887, 2.435, 19.334], [5.521, 0.55, 15.444], [5.159, 7.463, 16.099], [8.145, 10.227, 11.804], [2.162, 6.34, 15.075], [4.791, 3.434, 13.233], [4.274, 8.808, 19.07], [1.783, 5.371, 12.265], [10.381, 5.699, 15.078], [0.049, 3.412, 11.978]]}, "run_times": ["melt and quench of 2 cells with the learned potential PET-MAD, 64 runs (162 atoms): 2,116 to 6,489 s each on 4 vCPUs (AMD EPYC, Intel Xeon).", "r²SCAN relaxation, 128 runs (162 atoms): 113 to 1,052 s each on 16 vCPUs (AMD EPYC, Intel Xeon).", "HSE06 single point, 4 runs (162 atoms): 430 to 796 s each on 16 vCPUs (AMD EPYC, Intel Xeon)."]}